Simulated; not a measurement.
{"title": "Selective deposition: MoCl₅ [molybdenum pentachloride] on a layer of the inhibitor aniline on bare cubic TaN(100), distorted", "layer": {"each_molecule_binds_by": "aniline → C₆H₆N* + ½ H₂", "molecules_in_the_full_cell": 6, "molecules_per_nm2": 3.9, "note": "The layer is taken as given here, whether or not it would form and last at a process's temperature."}, "notation": "A star marks what is bound to the surface, and an inhibitor's group is written as its formula in square brackets.", "series": [{"series": "Selective deposition: MoCl₅ [molybdenum pentachloride] on a layer of aniline on each surface", "what_changes": "the surface"}, {"series": "Selective deposition: each precursor on a layer of aniline on bare cubic TaN(100), distorted", "what_changes": "the precursor"}, {"series": "Selective deposition: MoCl₅ [molybdenum pentachloride] on a layer of each inhibitor on bare cubic TaN(100), distorted", "what_changes": "the inhibitor"}], "method": {"slab": "The slab was cut from the bulk crystal, with 3 atomic layers. The lowest is held at the bulk's places. The best arrangements from annealing with the learned potential PET-MAD-S were at most 0.01 eV lower in DFT. Learned potentials proposed the layer's packing. For this record DFT relaxed all but the 32 held atoms of the slab's 174 (Ta₄₈C₃₆H₃₆N₅₄), in a periodic cell of 12.41 by 12.41 Å at 90° (1.54 nm²) that is 27.5 Å high. Those atoms and that height are the full layer's.", "dft": "Plane-wave PAW DFT, with a cutoff of 510 eV (around which the plane waves fade out), a 3×3 mesh of k-points centred on Γ, Gaussian smearing of 0.2 eV and a dipole correction. Each gas is one molecule in a box, at the same cutoff. Structures were converged on r²SCAN+rVV10's own forces, to 0.05 eV/Å, or at worst 0.1, unless a doubt says otherwise, by our optimiser, in which a learned potential only chooses the next point. Each energy is then a single point with a search for lower electronic states, magnetic ones included. The values in optB88-vdW and rev-vdW-DF2 are such single points on r²SCAN+rVV10's structures, and not those methods' own minima or saddles.", "search": "The structures were proposed by the potential PET-MAD (PET-MAD-S 1.6, learned from r²SCAN without spin), with D3(BJ) added. It would flatten this face, so its forces on the face's atoms were shifted to vanish at the clean slab's structure in DFT. For binding, the whole precursor was dropped on the layer from up to 32 starts, and the lowest were briefly annealed with the layer. A reaction's own start counts as bound too, unless the potential's way in to it has a hump that would hinder it. A lower start behind such a hump is noted, or listed as a reaction if it binds by over 1.8 eV. Each search's energies count from the lowest, in DFT, of a few forms of the layer alone, among them any lower one that it had itself made. These reactions were searched, unless a note says otherwise: the sort that is fastest on the clean face and up to two others, at the roomiest places that the layer leaves, and the likeliest of a few sorts of attack on the inhibitor. For each, the precursor was lowered into the layer from up to 32 starts, held with its bonds half made, and annealed. The lowest structures were climbed to saddles, or scanned along those bonds. Where the top was low, the precursor was also drawn back out by stages, to look for a higher point on its way in. DFT then converged the best path's top and its products, but didn't follow the path between them. A saddle has a negative curvature in DFT along the reacting bonds, and may have soft unstable motions besides. Where none was reached, the top is a structure that springs held, without the springs' energy, which can lie above or below the true saddle. Where the way in has a top too, the values are for the one whose free energy at 500 K is estimated to be higher, and each rate takes whichever is higher by its own method and temperature. A second learned potential also annealed some of the best structures, and its structure is used where DFT found that clearly lower. A lower pose or path, or another reaction altogether, may exist.", "warnings": "The optimiser's points go through the program's interface for dynamics, which can warn of a trajectory's energy whenever the search jumps to an unrelated structure. A real change of electronic state at a given structure shows against its single point, and is then listed as a doubt.", "states": "All of these are r²SCAN+rVV10's, unless a key names another method. An atom's number is its place in the cell, and a bonded neighbour is any atom within about 1.3 times the sum of the covalent radii, which at a saddle can be a mere contact. Energies count from the surface before the step, with any arriving gas far away. Atoms' moments are Hirshfeld's. The dipole is the whole cell's, and is positive where its positive end is on top. The room above a site is the mean distance to the inhibitors' nearest heavy atom from points 1.5, 3 and 4.5 Å above it, each counted up to 6 Å. Positions are those of the precursor and the atoms that hold it, with the vacuum along +z.", "rates": "Rates are by transition-state theory, from each named method's energies on r²SCAN+rVV10's structures, with a value for each temperature. The spread is the range of the methods' logarithms. rev-vdW-DF2 and optB88-vdW are close kin, so their agreement shows little. Gases are ideal, with their translation, rigid rotation, symmetry number and spin. Vibrations from the clean face are r²SCAN+rVV10's harmonic ones for the same sort of state without the inhibitor, so they leave out any entropy that crowding takes. Estimated vibrations come from a rule of ours, which turns a gas's rigid motions into soft vibrations and is fitted to calculated ones, so their prefactors are only typical ones. On 919 calculated states, most of them outside that fit, it misses the free energy's thermal part by 12% on average (about 13-fold in a rate at 280 °C), and by far more with bulky ligands, so it's shifted to match a like calculated state where there is one. Every site is taken to cover 0.2 nm², to match the calculated one, to ignore its neighbours and to trap each molecule that strikes it while it's empty. Desorption follows from that by detailed balance. “At once” marks a constant over kT/h, about 10¹³ s⁻¹, where this theory fails and no spread is given. A reaction's rate is how fast an unreacted site is converted for good, if that were its only reaction. A product can fall back until its by-product leaves, or until a further step uses it up, which is assumed to take a second. Only the time that a site spends unreacted is counted, so a rate can exceed that step's. The rate includes the wait for a molecule, so it can't exceed the collisions, and methods that all reach that limit may still differ on the barrier. Tunnelling, other conformers and a weakly bound molecule's free gliding are left out, so the spread isn't the whole error. These are single steps on an ideal face, and not rates of growth."}, "known_errors": ["This method's transition states missed our check against measurements: r²SCAN+rVV10 put 18 of 19, mostly of small molecules on silicon and metals, lower against the gas than experiments do, and was off by 0.38 eV on average (76% of their mean size, or 3.7 decades in a rate at 250 °C), and rev-vdW-DF2 by 0.30 eV (59%). A second check judged r²SCAN+rVV10's mean errors by pass marks that we fixed beforehand. Its measurements are mostly of small molecules, and its desorptions mostly of weakly bound ones, near 200 K. The 55 free-energy barriers to desorption from metals were 22% off, mostly too high, which passes, but is no better than guessing one value for all (rev-vdW-DF2 was 30% off, mostly too low, and misses). Without Au and Ag r²SCAN+rVV10's error is 32%, which would miss. The 31 on bare oxides and graphite were 18% off, which passes (rev-vdW-DF2 was 29% off, and misses). The 20 prefactors of desorption were 1.5 decades off, mostly too high, which only just passes, but is no better than guessing one value for all. The 16 free-energy barriers to a first reaction on metals were 26% off, mostly too low, which misses (rev-vdW-DF2 was 26% off, mostly too low, and misses). The 14 free-energy barriers to a layer's decomposition on metals were 51% off, mostly too high, which misses, and is no better than guessing one value for all (rev-vdW-DF2 was 50% off, and misses). The worst was four times too high, in a perfect layer that left its fragments no free site, and 3 more layers gave no value. The 10 chances that a precursor reacts at a collision were 4.2 decades off, too high in 8, which misses, and is no better than guessing one value for all (rev-vdW-DF2 was 4.0 decades off, too high in 8, and misses). About half of those references are our estimates from the dose that saturates a face, whereas the calculation is for its best site. The 12 chances that H₂ or CH₄ reacts at a collision with a metal were 1.6 decades off, too high in 12, which passes (rev-vdW-DF2 was 1.0 decades off, too high in 10, and passes). The 43 full layers' densities were 27% off, which misses. On metals the outcome was right for 42 of 43 molecules that react on heating, and 18 of 27 that leave whole, which misses. Another 5 of its slowest cases hadn't ended. No rate was checked for a precursor of Mo, Ru or Hf, on a native oxide, or for any precursor on a layer.", "The layer is one packing in a small periodic cell, on an ideal slab, and a missing molecule repeats in every cell. A real layer has a range of gaps, and boundaries and dirt, and can spread aside to make room. A co-reactant can also change it, as by hydrolysing a silane's remaining ligands. So these numbers don't say whether a real film grows. No barrier in a layer has been checked against a measurement.", "Forty cases on layers were searched again, from another seed and with twice the effort. In r²SCAN+rVV10, 76 bound states moved by 0.06 eV on average (5% of the binding), and three were lower by 0.2 to 0.9 eV. 126 reactions' tops moved by 0.15 eV (13% of their mean distance from the gas's level): 12 were lower by 0.2 to 1.3 eV, and 14 higher by 0.2 to 1.0. So the fastest rate at 250 °C moved over a hundredfold on 17 of 75 faces. Both searches share their potentials and their rules for sites, and can miss the same path.", "Outside the rates, energies are electronic ones, extrapolated to no smearing, with no zero-point, thermal or entropy terms and no spin–orbit coupling. They hold for this slab and coverage, and the slab's size wasn't varied for this case.", "These are calculated steps on ideal slabs, and no forecast of whether or where a film grows, even where the methods agree. A rule that we built on such steps called 22 of 50 published cases of selective deposition rightly (44%), where always saying “no selectivity” gets 25.", "The TaN(100) slab isn't in its lowest form. The values here count from the slab as it was prepared, unless they say otherwise. We didn't test whether a state has taken a lower form.", "Our TaN(100) has only three planes, which may be too few. "], "doubts": ["Real cubic TaN has vacancies. This perfect, thin slab distorts, which lifts one top N in four and lowers the energy by about 0.17 eV for each top Ta. That pattern is this cell's, not a measured one, and an adsorbate can change it."], "on_the_full_layer": {"doubts": ["Some of these results are doubtful; see the notes after them."], "the_layer_alone": {"room_above_the_roomiest_site_Å": 2.7, "moments_muB": {"cell": 0.01}, "work_function_eV": 2.52, "cell's_moment_by_method_muB": {"r²SCAN+rVV10": 0.0, "rev-vdW-DF2": 0.1, "optB88-vdW": 0.1}, "dipole_e_Å": 0.83}, "binding": {"doubts": ["Some of these results are doubtful; see the notes after them."], "value": {"quantity": "adsorption energy of the whole precursor, which is negative where it binds", "eV": {"r²SCAN+rVV10": -2.63, "optB88-vdW": -2.38, "rev-vdW-DF2": -2.09}, "agreement": "The slab's 3 methods with dispersion agree on the sign, and span 0.54 eV, or 21% of r²SCAN+rVV10's value."}, "held_by": "the charge that it has traded with the surface, with no bond or hydrogen bond, going by distances", "shortest_distances_Å": {"its Cl to an inhibitor's H": 2.66}, "height_of_its_Mo_above_the_undisturbed_layer's_highest_heavy_atom_Å": 2.2, "bader_charge_of_the_bound_molecule_e": -0.88, "notes": ["optB88-vdW's values are less sure, since the program warned of the layer alone (unconfirmed state).", "In optB88-vdW the atoms' moments differ much from r²SCAN+rVV10's in the layer alone.", "rev-vdW-DF2's values are less sure, since the program warned of the layer alone (unconfirmed state).", "In rev-vdW-DF2 the atoms' moments differ much from r²SCAN+rVV10's in the bound precursor and the layer alone."], "notes_on_the_results": {"doubts": ["The bound precursor is partly or wholly an ion, with no bond to the face or the layer. Such ions repel, so this binding holds only for about one to a cell, and doesn't show that they would fill the sites. No hybrid checked that transfer of charge, which semilocal functionals tend to overstate."]}}, "reactions": [{"sort": "scission of its Mo–Cl bond", "equation": "MoCl₅ → MoCl₄* + Cl*", "outcome": "DFT converged a saddle, which in the learned potential leads from the whole precursor to the products. On the way in between the inhibitors, the potential found no hump that lay above both its own top of the reaction and a level 1.1 eV under the gas.", "doubts": ["Some of these results are doubtful; see the notes after them."], "values": [{"quantity": "energy of the saddle, from the layer and the gas apart", "eV": {"r²SCAN+rVV10": -2.09, "optB88-vdW": -1.78, "rev-vdW-DF2": -1.42}, "agreement": "The slab's 3 methods with dispersion agree on the sign, and span 0.67 eV, or 32% of r²SCAN+rVV10's value."}, {"quantity": "barrier, from the bound precursor to the saddle", "eV": {"r²SCAN+rVV10": 0.54, "optB88-vdW": 0.6, "rev-vdW-DF2": 0.66}, "agreement": "The slab's 3 methods with dispersion span 0.12 eV, or 22% of r²SCAN+rVV10's value."}, {"quantity": "that top less the same reaction's on the clean face, each from its own reactants apart, in its own cell and at its own best site, which needn't be the same one", "eV": {"r²SCAN+rVV10": 5.3, "optB88-vdW": 4.96, "rev-vdW-DF2": 5.17}, "agreement": "The slab's 3 methods with dispersion agree on the sign, and span 0.34 eV, or 6% of r²SCAN+rVV10's value."}, {"quantity": "reaction energy with all the products on the surface, from the layer and the gas apart", "eV": {"r²SCAN+rVV10": -3.53, "optB88-vdW": -3.22, "rev-vdW-DF2": -2.91}, "agreement": "The slab's 3 methods with dispersion agree on the sign, and span 0.62 eV, or 18% of r²SCAN+rVV10's value."}], "notes": ["optB88-vdW's values are less sure, since the program warned of the layer alone (unconfirmed state).", "In optB88-vdW the atoms' moments differ much from r²SCAN+rVV10's in the layer alone.", "rev-vdW-DF2's values are less sure, since the program warned of the layer alone (unconfirmed state).", "In rev-vdW-DF2 the atoms' moments differ much from r²SCAN+rVV10's in the reaction's top, the products on the surface and the layer alone."], "states": [{"state": "the reaction's top", "energy_eV": -2.09, "lengths_Å": {"Mo175–Cl177": 2.74, "Cl177–Ta65": 4.74}, "height_of_its_Mo_above_the_undisturbed_layer's_highest_heavy_atom_Å": 1.0, "bonded_neighbours_Å": {"Ta65": "N81 2.14, N84 2.15, N96 2.22, N93 2.37, N49 2.38, C168 2.25", "Mo175": "Cl178 2.29, Cl180 2.30, Cl179 2.37, Cl176 2.38, Cl177 2.74", "Cl177": "Mo175 2.74"}, "bader_charges_e": {"Ta65": 2.02, "Mo175": 1.72, "Cl177": -0.71}, "moments_muB": {"cell": 2.89, "Ta65": 0.0, "Mo175": 2.15, "Cl177": 0.03}, "work_function_eV": 4.97, "dipole_e_Å": -1.23}, {"state": "the products on the surface", "energy_eV": -3.53, "lengths_Å": {"Mo175–Cl177": 5.51, "Cl177–Ta65": 3.93}, "height_of_its_Mo_above_the_undisturbed_layer's_highest_heavy_atom_Å": 2.5, "bonded_neighbours_Å": {"Ta65": "N84 2.18, N96 2.18, N81 2.23, N93 2.29, N49 2.36, C168 2.27", "Mo175": "Cl179 2.29, Cl180 2.29, Cl176 2.32, Cl178 2.33", "Cl177": "Ta77 2.47"}, "bader_charges_e": {"Ta65": 2.0, "Mo175": 1.69, "Cl177": -0.66}, "moments_muB": {"cell": 1.72, "Ta65": 0.0, "Mo175": 2.17, "Cl177": 0.0}, "work_function_eV": 4.58, "dipole_e_Å": -0.96}], "positions_Å": {"the reaction's top": "N49 4.62 4.84 8.07; Ta65 4.83 4.58 10.43; N81 6.15 6.25 10.57; N84 6.32 3.03 10.40; N93 3.10 6.19 10.40; N96 3.15 3.12 10.42; C168 5.27 4.10 12.58; Mo175 1.34 4.29 16.38; Cl176 2.08 6.48 16.98; Cl177 1.38 4.67 13.67; Cl178 -0.69 4.54 17.42; Cl179 0.76 2.12 15.65; Cl180 2.76 3.40 17.95"}, "notes_on_the_results": {"doubts": ["Its product has a MoCl₄ with no bond to the face or the layer. Whether that would stay wasn't calculated."]}}], "not_searched": ["No further reaction was searched, since in the learned potential the precursor reacts freely with the face itself."], "note_on_the_rates": "They have each molecule wait as the bound ion, whose coverage isn't known. For the gas meeting an empty site, which is an upper limit, the fastest has a log10 rate of 4.1 per site per second at 250 °C in r²SCAN+rVV10.", "rates": {"celsius": [250, 400, 550], "gas_pressure_Pa": 10, "log10_collisions_with_a_site_per_second": [4.1, 4.1, 4.0], "the_whole_molecule": {"vibrations": "estimated", "entropy_of_adsorption_J_per_mol_K_at_400_C_and_1_bar": -172, "desorption": {"log10_prefactor_per_second_at_400_C": 16.8, "arrhenius_activation_energy_eV_at_400_C": {"r²SCAN+rVV10": 2.48, "rev-vdW-DF2": 1.94, "optB88-vdW": 2.23}, "log10_rate_constant_per_second": {"r²SCAN+rVV10": [-7.1, -1.8, 1.6], "rev-vdW-DF2": [-1.9, 2.3, 5.0], "optB88-vdW": [-4.7, 0.1, 3.1], "spread": [5.2, 4.1, 3.4]}}, "log10_share_of_sites_taken_if_it_did_not_react": {"r²SCAN+rVV10": [0.0, 0.0, 0.0], "rev-vdW-DF2": [0.0, 0.0, -1.0], "optB88-vdW": [0.0, 0.0, -0.1], "spread": [0.0, 0.0, 1.0]}}, "reactions": [{"equation": "MoCl₅ → MoCl₄* + Cl*", "note": "By r²SCAN+rVV10 at 550 °C its product mostly falls back, so its rate rests on the assumed further step, and would be higher if that is quicker.", "vibrations": "from the clean face and estimated", "over_its_transition_state_from_the_bound_molecule": {"log10_prefactor_per_second_at_400_C": 10.4, "arrhenius_activation_energy_eV_at_400_C": {"r²SCAN+rVV10": 0.6, "rev-vdW-DF2": 0.72, "optB88-vdW": 0.66}, "log10_rate_constant_per_second": {"r²SCAN+rVV10": [4.7, 6.0, 6.8], "rev-vdW-DF2": [3.5, 5.0, 6.0], "optB88-vdW": [4.0, 5.5, 6.4], "spread": [1.2, 1.0, 0.8]}}, "log10_reverse_rate_constant_per_second": {"r²SCAN+rVV10": [-1.1, 2.0, 4.1], "rev-vdW-DF2": [-1.7, 1.6, 3.8], "optB88-vdW": [-1.3, 1.9, 4.0], "spread": [0.6, 0.4, 0.3]}, "log10_rate_of_first_reaching_its_product_per_site_per_second": {"r²SCAN+rVV10": [4.0, 4.1, 4.0], "rev-vdW-DF2": [3.4, 4.0, 4.0], "optB88-vdW": [3.8, 4.1, 4.0], "spread": [0.6, 0.1, 0.0]}, "log10_rate_per_site_per_second": {"r²SCAN+rVV10": [4.0, 3.7, 2.7], "rev-vdW-DF2": [3.4, 3.3, 1.3], "optB88-vdW": [3.8, 3.4, 2.3], "spread": [0.6, 0.4, 1.4]}}]}, "notes_on_the_results": {"doubts": ["The program warned of the electronic state or energy of the layer alone (changed order, unconfirmed state)."]}}, "on_the_layer_with_one_molecule_missing": {"doubts": ["Some of these results are doubtful; see the notes after them."], "the_layer_alone": {"room_above_the_roomiest_site_Å": 3.1, "moments_muB": {"cell": 0.53}, "work_function_eV": 2.61, "cell's_moment_by_method_muB": {"r²SCAN+rVV10": 0.5, "rev-vdW-DF2": 0.0, "optB88-vdW": 0.0}, "dipole_e_Å": 0.81}, "binding": {"value": {"quantity": "adsorption energy of the whole precursor, which is negative where it binds", "eV": {"r²SCAN+rVV10": -5.48, "optB88-vdW": -4.74, "rev-vdW-DF2": -4.37}, "agreement": "The slab's 3 methods with dispersion agree on the sign, and span 1.11 eV, or 20% of r²SCAN+rVV10's value."}, "held_by": "bonding of its Cl to the face's Ta and hydrogen bonding of its Cl to an inhibitor's H", "shortest_distances_Å": {"its Cl to the face's Ta": 2.51}, "height_of_its_Mo_above_the_undisturbed_layer's_highest_heavy_atom_Å": -1.1, "bader_charge_of_the_bound_molecule_e": -1.66, "notes": ["In optB88-vdW the atoms' moments differ much from r²SCAN+rVV10's in the layer alone.", "In rev-vdW-DF2 the atoms' moments differ much from r²SCAN+rVV10's in the layer alone."]}, "reactions": [{"sort": "scission of its Mo–Cl bond", "equation": "MoCl₅ → MoCl₄* + Cl*"}], "not_searched": ["No further reaction was searched, since in the learned potential the precursor reacts freely with the face itself."], "note_on_the_rates": "The bound precursor hardly leaves at these temperatures, so its metal is taken up however slowly it then reacts.", "rates": {"celsius": [250, 400, 550], "gas_pressure_Pa": 10, "log10_collisions_with_a_site_per_second": [4.1, 4.1, 4.0], "the_whole_molecule": {"vibrations": "estimated", "entropy_of_adsorption_J_per_mol_K_at_400_C_and_1_bar": -225, "desorption": {"log10_prefactor_per_second_at_400_C": 19.6, "arrhenius_activation_energy_eV_at_400_C": {"r²SCAN+rVV10": 5.33, "rev-vdW-DF2": 4.22, "optB88-vdW": 4.6}, "log10_rate_constant_per_second": {"r²SCAN+rVV10": [-31.8, -20.3, -13.1], "rev-vdW-DF2": [-21.1, -12.0, -6.2], "optB88-vdW": [-24.7, -14.8, -8.5], "spread": [10.7, 8.3, 6.9]}}, "log10_share_of_sites_taken_if_it_did_not_react": {"r²SCAN+rVV10": [0.0, 0.0, 0.0], "rev-vdW-DF2": [0.0, 0.0, 0.0], "optB88-vdW": [0.0, 0.0, 0.0], "spread": [0.0, 0.0, 0.0]}}, "reactions": [{"equation": "MoCl₅ → MoCl₄* + Cl*"}]}, "notes_on_the_results": {"doubts": ["The single point of the layer alone lies 0.10 eV below the run that made its structure, so the two are probably in different electronic states."]}}, "run_times": ["annealing of the layer with the learned potential PET-MAD and D3(BJ), 2 runs (161 to 174 atoms): 544 to 611 s each on 16 vCPUs (AMD EPYC).", "search for the precursor's poses on the layer with the learned potential PET-MAD and D3(BJ), 2 runs (167 to 180 atoms): 698 to 895 s each on 16 vCPUs (Intel Xeon).", "search for the precursor's reaction in the layer with the learned potential PET-MAD and D3(BJ), 2 runs (167 to 180 atoms): 2,951 to 3,100 s each on 16 vCPUs (AMD EPYC, Intel Xeon).", "r²SCAN+rVV10 relaxation of a molecule in the DFT code, with the learned potential PET-MAD choosing the steps (6 atoms): 102 s on 8 vCPUs (AMD EPYC).", "r²SCAN+rVV10 single point of a molecule in the DFT code, with a search for lower electronic states (6 atoms): 49 s on 8 vCPUs (AMD EPYC).", "r²SCAN+rVV10 relaxation, with the learned potential PET-MAD choosing the steps, 10 runs (167 to 180 atoms): 1,177 to 4,392 s each on 32 vCPUs (AMD EPYC, Intel Xeon).", "anneals by molecular dynamics, and relaxations with a learned potential, and not DFT, 5 runs (167 to 180 atoms): 185 to 204 s each on one shared H100.", "r²SCAN+rVV10 single point, with a search for lower electronic states, 9 runs (161 to 180 atoms): 1,423 to 3,668 s each on 32 vCPUs (AMD EPYC, Intel Xeon).", "r²SCAN+rVV10 search for a saddle in the DFT code, with the learned potential PET-MAD choosing the steps, 5 runs (167 to 180 atoms): 2,921 to 14,896 s each on 32 vCPUs (AMD EPYC, Intel Xeon).", "rev-vdW-DF2 single point, with a search for lower electronic states, 8 runs (161 to 180 atoms): 630 to 1,824 s each on 32 vCPUs (AMD EPYC, Intel Xeon).", "optB88-vdW single point, with a search for lower electronic states, 8 runs (161 to 180 atoms): 612 to 2,346 s each on 32 vCPUs (AMD EPYC, Intel Xeon).", "rev-vdW-DF2 single point of a molecule in the DFT code, with a search for lower electronic states (6 atoms): 35 s on 8 vCPUs (AMD EPYC).", "optB88-vdW single point of a molecule in the DFT code, with a search for lower electronic states (6 atoms): 52 s on 8 vCPUs (AMD EPYC).", "r²SCAN+rVV10 relaxation, with the learned potential PET-MAD choosing the steps, 2 runs (161 atoms): 365 to 880 s each on 16 vCPUs (AMD EPYC)."]}